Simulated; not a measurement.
{"formula": "LaYSc2", "space_group": "Cmmm", "property": "optical response and colour of a metal", "method": {"name": "r²SCAN", "program": "dft", "known_error": "In our tests on 21 metals, its reflectance near 633 nm missed the measured one by 4 percentage points in the median, but by 19 to 28 in copper, TiN and AuAl₂, and in an earlier test by 38 in VN."}, "notes": ["The spectrum is that of independent particles, without local fields or spin–orbit coupling. The free electrons' damping isn't calculated, but taken as 0.1 eV. The transitions between bands are smeared by 0.1 eV, and their lifetimes, which would smooth peaks and dips, are left out.", "A reflectance is a flat surface's at normal incidence, and the colour is that of its mirror reflection in daylight. They and ε are means over polarisations. The film is free-standing and has that mean ε, and the sunlight is AM1.5G. The sphere is far smaller than the wavelength, and a value for a range is a mean over photon energy.", "r²SCAN misplaces the f levels of La, so the transitions from or to them are unreliable.", "The lowest plasmon is taken as the first energy at which ε₁ rises through zero with an ε₂ under 2, or under 5 if that zero is sharp. The strongest peak of energy loss can lie far higher. Over 8 eV ε₁ often grazes zero, so the plasmon can be many eV wide, and another zero could have counted. Its energy hasn't been tested against measurement."], "values": {"unscreened_plasma_energy_of_free_electrons_eV": 3.21, "least_unscreened_plasma_energy_over_polarisations_eV": 3.01, "polarisation_of_plasmon_and_onset": "along c", "lowest_plasmon_eV": 11.89, "interband_onset_eV": null, "reflectance_percent": {"450 nm": 58, "550 nm": 61, "633 nm": 61, "650 nm": 62}, "permittivity_at_633_nm": {"ε1": -7.4, "ε2": 19}, "interband_ε2": {"0.5 eV": 86, "0.75 eV": 56, "1 eV": 38, "1.25 eV": 32, "1.5 eV": 27, "2 eV": 18, "3 eV": 10, "5 eV": 4.2}, "plasmonic_quality_−ε1/ε2_at_633_nm": 0.39, "colour_CIELAB": {"L*": 82, "a*": 0, "b*": 2, "C*": 2}, "sunlight_absorbed_by_an_opaque_piece_percent": 36, "daylight_through_a_10_nm_film_percent": 26, "width_of_hyperbolic_range_eV": 0.0, "absorption_of_a_small_sphere_in_water_um2_per_um3": {"400 to 700 nm": 19, "700 to 1350 nm": 4.8}, "mean_interband_ε2_from_800_to_2500_nm": 44}, "structure": {"cell": {"a": 7.221, "b": 8.99, "c": 3.63}, "sites": [["La", "2a", 0, 0, 0], ["Y", "2b", 0.5, 0, 0], ["Sc", "4f", 0.25, 0.25, 0.5]], "relaxed_in": "r²SCAN", "starting_structure": "a calculated one from the Alexandria database"}, "ground_state": {"method": "r²SCAN", "program": "dft", "energy_above_hull_meV_per_atom": 90, "magnetic_order": "none"}, "notes_on_the_results": {"notes": ["The free electrons' plasma energy is 3.21 eV (3.0 along a, 3.2 along b and 3.4 along c). The plasmon is given for light polarised along c, where the crystal conducts best. With the transitions between bands, the lowest plasmon lies at 11.89 eV, where that polarisation's ε₁ rises through zero and ε₂, with the free electrons' part, is 0.40.", "Up to 8 eV, the mean ε₂ of the transitions between bands has a local peak of 2.9 at 7.1 eV. For light polarised along c, the ε₂ of the transitions between bands is already over 1 at 0.3 eV, the lowest energy that is looked at, so no onset is given. A clear window, in which it stays under 1 just above the plasmon, is looked for only where the plasmon lies under 5 eV.", "The absorption of a small sphere of it in water has no strong, clear peak between 0.5 and 5 eV, but rises to 121 μm² per μm³ by 5 eV. The sphere's plasmon needs ε₁ near −3.5 and a small ε₂.", "From 0.98 eV to 1.37 eV, ε₁ is negative for one polarisation and positive for another. But to count as hyperbolic it has to be larger in size than ε₂ in both, and no such range is 0.05 eV wide. Within that stretch it comes nearest at 1.16 eV, where ε is −11 + 36i along a, 4.3 + 35i along b and −16 + 29i along c."]}, "run_times": {"this_property": ["r²SCAN single point with independent-particle optics (4 atoms, 504 k-points, 252-point k-mesh for the optics, 83 bands, k·p interpolation between the k-points): 44 s on 4 vCPUs (Intel Xeon)."]}}